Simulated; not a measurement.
{"formula": "Sr2Bi2O2Se3", "space_group": "C2/m", "property": "Bader charges", "method": {"name": "r²SCAN, with Bader's analysis of the density", "program": "our DFT code", "known_error": "In our tests on over 100 crystals, our DFT code's and VASP's mean charges of an element differed by 0.01 e in the median, and by about 0.3 e at most, in perchlorates, where our DFT code's match a calculation with all the electrons."}, "notes": ["Sites are numbered by element in the order of the structure's list, and are given only where an element's atoms differ by 0.05 e or more.", "A Bader charge is not an oxidation state: in a salt it's usually smaller, and in an alloy it also counts how the atoms share the space.", "Our own script averages the atoms' charges, and gives any maximum of the density on a bond between two like atoms of a non-metal or metalloid to those atoms.", "The values leave out spin–orbit coupling.", "The remaining notes are on the crystal's structure and ground state.", "Without spin–orbit coupling, the gap in r²SCAN of a compound of Pb, Bi or Po can be far wider than the real one, as it is in PbTe and Bi₂Te₃.", "With spin–orbit coupling a gap in r²SCAN is usually too narrow, so it needn't be nearer the real one than the gap without."], "values": {"mean_charges_e": {"Sr": 1.59, "Bi": 1.36, "O": -1.34, "Se": -1.07}, "charges_of_unlike_sites_e": {"Se1": -1.03, "Se2": -1.09}, "mean_basin_volumes_Å3": {"Sr": 18.8, "Bi": 23.8, "O": 15.7, "Se": 35.5}}, "structure": {"cell": {"a": 13.566, "b": 4.101, "c": 9.581, "beta": 123.17}, "sites": [["Sr", "4i", 0.1069, 0, 0.3977], ["Bi", "4i", 0.3086, 0, 0.8624], ["O", "4i", 0.3126, 0, 0.6479], ["Se", "2a", 0, 0, 0], ["Se", "4i", 0.3714, 0, 0.2858]], "relaxed_in": "r²SCAN", "starting_structure": "a measured one from the Crystallography Open Database"}, "ground_state": {"method": "r²SCAN", "program": "our DFT code", "energy_above_hull_meV_per_atom": 0, "magnetic_order": "none"}, "notes_on_the_results": {"notes": ["The remaining notes are on the crystal's structure and ground state.", "The crystal's relaxation began in space group P2_1/c with 18 atoms in the primitive cell, and ended within 0.03 Å of the higher symmetry of space group C2/m."]}, "run_times": {"this_property": ["Our DFT code, r²SCAN single point with Bader charges (9 atoms, 200 k-points): 21 s on 4 vCPUs (AMD EPYC)."]}}